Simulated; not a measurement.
{"formula": "CdS", "space_group": "F-43m", "property": "a dopant's or impurity's charge states, levels and formation energy", "of": {"defect": "V on Cd's site"}, "series": ["Guests on Cd's site in CdS (F-43m)", "V on Cd's site in different crystals"], "results": {"r²SCAN": {"method": {"name": "r²SCAN supercell at one k-point, searched from several starting structures in PBEsol, corrected for its size, and set against HSE06's band edges, with the energies of the states that are stable or nearly so from a larger supercell of 128 atoms", "program": "VASP 6.6.1 for the supercells and the alignment of the band edges, and our DFT code for the host's permittivities, gap in HSE06 and competing phases, with our own scripts for the search, the relaxations and the size correction", "known_error": "As it's run here, against 45 measured levels of 3d metals on a site (19 in Si or Ge), this method was 0.21 eV off on average, or 17% of the gap (101% at worst), and mostly too high, where guessing mid-gap is 24% off. Any that it didn't find in the gap (8) count as at its edge. That missed our pass mark, since it often mistook the change from one guest to another. As it's run here, 30 levels of 3d metals were 0.19 eV from measured ones on average, or 22% of their mean depth, and mostly too high. Any that it didn't find in the gap (1) count as at its edge. The tests of the method as it's run here weren't blind: the calculation, and our rules for which values count, were refined after results on those cases had been seen, though nothing was fitted to them. With earlier builds and no larger supercell, a blind test passed our mark on 28 levels of Ti to Cu, nearly all in tetrahedral semiconductors, whose depths were 0.18 eV from measured ones on average (21% of the mean depth), though both in gaps of over 3.5 eV were 0.8 eV too high. Formation energies were checked only for 8 interstitial 3d metals in Si, and were 0.43 eV (16%) from measured ones on average, and mostly too low.", "formation_energies": "They are VASP's, all lowered by 0.01 eV, which is our DFT code's difference from it on single points at a charge of +1, each with its own elements. That is because VASP's PAW files here are lighter."}, "values": {"host_band_gap_in_HSE06_eV": 2.11, "stable_charges": [2, 1, 0], "transition_levels": [{"charges": "+2/+1", "above_valence_band_eV": 0.19, "below_conduction_band_eV": 1.92}, {"charges": "+1/0", "above_valence_band_eV": 1.93, "below_conduction_band_eV": 0.18}], "formation_energy_with_fermi_level_at_valence_band_top_eV": {"+3": -0.86, "+2": -0.9, "+1": -0.71, "0": 1.22}, "formation_energy_with_fermi_level_in_mid_gap_eV": 0.35, "growth_for_these_energies": {"favours_the_defect": "most", "chemical_potentials_from_elements_at_0_K_eV": {"V": -1.59, "Cd": -0.55}, "in_equilibrium_with": ["solid VS from the Materials Project"]}, "unpaired_electrons": {"+2": 1, "+1": 2, "0": 3}, "capture_of_a_carrier": {"charge_before": 2, "captures": "electron", "zero_phonon_line_eV": 1.92, "relaxation_energy_eV": 0.4, "mean_phonon_energy_meV": 37, "huang_rhys_factor": 10.9, "classical_barrier_to_nonradiative_capture_eV": 1.44, "emission_peak_if_radiative_eV": 1.52, "emission_width_at_300_K_eV": 0.36}}, "bader_charges": {"method": "Bader's partition of r²SCAN's density in our DFT code, on VASP's structures and spins, in units of e. They are usually much smaller than formal charges.", "by_the_cell's_charge": {"+2": {"guest": 1.64, "atom_that_it_replaces": 0.94, "nearest_neighbours": [{"element": "S", "count": 4, "mean_charge": -0.92, "in_the_perfect_crystal": -0.94}]}, "+1": {"guest": 1.55, "atom_that_it_replaces": 0.94, "nearest_neighbours": [{"element": "S", "count": 4, "mean_charge": -0.99, "in_the_perfect_crystal": -0.94}]}, "0": {"guest": 1.35, "atom_that_it_replaces": 0.94, "nearest_neighbours": [{"element": "S", "count": 4, "mean_charge": -1.03, "in_the_perfect_crystal": -0.94}]}}}, "second_code": {"method": "Our DFT code repeated the stable states in r²SCAN as single points on VASP's structures and spins, with its own PAW files and its own energies of the elements. It then searched each for a lower electronic state, with the spin free and the atoms held. The structures, the band edges, any change in a larger supercell and any hydrogen-like estimate are taken from the first calculation, so those aren't checked.", "levels_above_valence_band": {"(+2/+1)": {"VASP_eV": 0.19, "dft_eV": 0.21, "difference_as_percent_of_the_gap": 1.0}, "(+1/0)": {"VASP_eV": 1.93, "dft_eV": 1.94, "difference_as_percent_of_the_gap": 0.9}}, "formation_energy_from_the_elements_in_mid_gap": {"VASP_eV": -0.68, "dft_eV": -0.69, "difference_as_percent": -2.2}, "search_by_charge": {"+2": "It found no state more than 0.05 eV lower.", "+1": "It found no state more than 0.05 eV lower.", "0": "It found no state more than 0.05 eV lower."}}}, "HSE06": {"method": {"name": "HSE06 supercell at one k-point, with the atoms relaxed from where r²SCAN left them after a search in PBEsol, and corrected for its size, with r²SCAN's changes of energy in a larger supercell of 128 atoms", "program": "Our DFT code, after the semilocal runs in VASP 6.6.1, with our own scripts for the search, the relaxations and the size correction", "known_error": "As it's run here, against 45 measured levels of 3d metals on a site (19 in Si or Ge), this method was 0.18 eV off on average, or 16% of the gap (101% at worst), where guessing mid-gap is 24% off. Any that it didn't find in the gap (7) count as at its edge. That missed our pass mark, since it often mistook the change from one guest to another. As it's run here, 30 levels of 3d metals were 0.18 eV from measured ones on average, or 21% of their mean depth. Any that it didn't find in the gap (5) count as at its edge. The tests of the method as it's run here weren't blind: the calculation, and our rules for which values count, were refined after results on those cases had been seen, though nothing was fitted to them."}, "values": {"host_band_gap_eV": 2.11, "stable_charges": [1, 0], "transition_levels": [{"charges": "+1/0", "above_valence_band_eV": 1.77, "below_conduction_band_eV": 0.33}], "capture_of_a_carrier": {"charge_before": 0, "captures": "hole", "zero_phonon_line_eV": 1.77, "relaxation_energy_eV": 0.54, "mean_phonon_energy_meV": 33, "huang_rhys_factor": 16.1, "classical_barrier_to_nonradiative_capture_eV": 0.71, "emission_peak_if_radiative_eV": 1.24, "emission_width_at_300_K_eV": 0.42}}}, "DD-RSH-CAM": {"method": {"name": "DD-RSH-CAM supercell at one k-point, with the atoms relaxed from where r²SCAN left them after a search in PBEsol, and corrected for its size, with r²SCAN's changes of energy in a larger supercell of 128 atoms", "program": "Our DFT code, after the semilocal runs in VASP 6.6.1, with our own scripts for the search, the relaxations and the size correction", "known_error": "As it's run here, against 42 measured levels of 3d metals on a site (19 in Si or Ge), this method was 0.23 eV off on average, or 19% of the gap (89% at worst), where guessing mid-gap is 24% off. Any that it didn't find in the gap (7) count as at its edge. That missed our pass mark, since it often mistook the change from one guest to another. It gave no value for 3 more. As it's run here, 27 levels of 3d metals were 0.44 eV from measured ones on average, or 51% of their mean depth. We count that as a miss. Any that it didn't find in the gap (7) count as at its edge. It gave no value for 3 more, which may be the harder ones. The tests of the method as it's run here weren't blind: the calculation, and our rules for which values count, were refined after results on those cases had been seen, though nothing was fitted to them."}, "values": {"host_band_gap_eV": 2.68, "stable_charges": [1, 0], "transition_levels": [{"charges": "+1/0", "above_valence_band_eV": 1.91, "below_conduction_band_eV": 0.77}], "capture_of_a_carrier": {"charge_before": 0, "captures": "hole", "zero_phonon_line_eV": 1.91, "relaxation_energy_eV": 0.68, "mean_phonon_energy_meV": 34, "huang_rhys_factor": 19.6, "classical_barrier_to_nonradiative_capture_eV": 0.56, "emission_peak_if_radiative_eV": 1.23, "emission_width_at_300_K_eV": 0.47}}}}, "agreement": "The functionals r²SCAN, HSE06 and DD-RSH-CAM agree that this defect can turn positive (a donor level), but not on its charges: in r²SCAN it is stable at a charge of +2, +1 and 0; in HSE06 and DD-RSH-CAM at +1 and 0. A level counts here however deep it is, and needn't dope the crystal. The one level that can be compared is (+1/0): r²SCAN, HSE06 and DD-RSH-CAM put it 91%, 84% and 71% of the way up their gaps, and differ by 20% of the gap. These results aren't independent: the hybrids start from r²SCAN's structures and spins, or from each other's, and try no other charge, and r²SCAN takes HSE06's band edges.", "formation_energy_from_the_elements_in_mid_gap": {"about": "The guest comes from its element at 0 K, and any atom that it replaces returns to its own, so no compound limits their chemical potentials. The Fermi level is in the middle of HSE06's gap, and each method has its own lowest charge there. The elements have r²SCAN's structures and magnetic orders in each method, but for weak moments and moves worth under 0.05 eV, and any change that r²SCAN found in a larger supercell is added in each. Unless it's noted otherwise, the r²SCAN and rev-vdW-DF2 values are VASP's, shifted by our DFT code's difference from it on single points in r²SCAN. The HSE06 value comes from the same code and supercells as its levels, with no dispersion forces. The rev-vdW-DF2 value comes from single points in VASP on r²SCAN's structures and spins, at each charge within 0.5 eV of the lowest in r²SCAN. HSE06's and rev-vdW-DF2's formation energies haven't been checked against measurements. HSE06's value rests on elemental V, and a hybrid is poorly suited to a metal with partly filled d bands.", "r²SCAN": {"program": "VASP, shifted towards our DFT code", "charge": 1, "energy_eV": -0.69}, "HSE06": {"program": "our DFT code", "charge": 1, "energy_eV": -1.36, "by_charge_with_fermi_level_at_valence_band_top_eV": {"+1": -2.41, "0": -0.64}}, "rev-vdW-DF2": {"program": "VASP, shifted towards our DFT code", "charge": 1, "energy_eV": -0.17}, "agreement": {"on_the_sign": "they agree", "spread_eV": 1.19, "spread_as_percent_of_the_mean_size": 161}}, "explaining_quantities": {"about": "These are for the first supercell, and the charges that came out stable, except those whose energy is only an estimate. Each functional relaxes from the last one's structure, and stops once it's predicted to gain under 8 meV more (16 in r²SCAN, after its first step), so distances may be a few hundredths of an Å off its own minimum, or still the last one's. One k-point can split bonds that should be equal, by as much as 6% for a soft centre in a narrow gap, and so a splitting of that size doesn't show a real distortion. A guest's move off its site may be false too. Orbitals are Kohn–Sham ones at the supercell's one k-point, which misses the band edges, and count from that functional's own valence-band top with no correction for the cell's charge, so they aren't transition levels. The nearest atoms needn't all be bonded.", "host_band_edges_on_r²SCAN's_structure_with_the_mean_potentials_aligned": {"r²SCAN": {"valence_band_top_eV": 0.0, "conduction_band_bottom_eV": 1.53}, "HSE06": {"valence_band_top_eV": -0.39, "conduction_band_bottom_eV": 1.72}}, "host_static_permittivity_in_r²SCAN_principal_values": [9.1, 9.1, 9.1], "r²SCAN": {"moments_and_shares": "within VASP's atomic spheres", "nearest_atoms_of_the_replaced_atom_Å": {"S": [2.54, 2.54, 2.55, 2.55]}, "by_charge": {"+2": {"nearest_atoms_Å": {"S": [2.25, 2.26, 2.27, 2.27]}, "guest_off_its_site_Å": 0.02, "largest_move_of_a_host_atom_Å": 0.3, "the_cell's_moment_μB": 1, "moment_on_the_guest_μB": 1.1, "highest_filled_orbital": {"eV": 0.04, "percent_on_the_guest": 65}, "lowest_empty_orbital": {"eV": 0.47, "percent_on_the_guest": 76}}, "+1": {"no_atom_moved_in_this_functional": true, "nearest_atoms_Å": {"S": [2.33, 2.33, 2.34, 2.34]}, "guest_off_its_site_Å": 0.04, "largest_move_of_a_host_atom_Å": 0.23, "the_cell's_moment_μB": 2, "moment_on_the_guest_μB": 1.85, "highest_filled_orbital": {"eV": 0.19, "percent_on_the_guest": 72}, "lowest_empty_orbital": {"eV": 1.84, "percent_on_the_guest": 73}}, "0": {"nearest_atoms_Å": {"S": [2.42, 2.42, 2.43, 2.43]}, "guest_off_its_site_Å": 0.1, "largest_move_of_a_host_atom_Å": 0.18, "the_cell's_moment_μB": 3, "moment_on_the_guest_μB": 2.46, "highest_filled_orbital": {"eV": 1.63, "percent_on_the_guest": 80}, "lowest_empty_orbital": {"eV": 2.42, "percent_on_the_guest": 2}}}}, "HSE06": {"moments_and_shares": "Hirshfeld's and Voronoi's, in our DFT code", "nearest_atoms_of_the_replaced_atom_Å": {"S": [2.54, 2.54, 2.55, 2.55]}, "by_charge": {"+1": {"nearest_atoms_Å": {"S": [2.36, 2.36, 2.36, 2.36]}, "guest_off_its_site_Å": 0.03, "largest_move_of_a_host_atom_Å": 0.2, "the_cell's_moment_μB": 2, "moment_on_the_guest_μB": 1.91, "highest_filled_orbital": {"eV": -0.17, "percent_on_the_guest": 2}, "lowest_empty_orbital": {"eV": 2.61, "percent_on_the_guest": 50}}, "0": {"nearest_atoms_Å": {"S": [2.46, 2.46, 2.46, 2.46]}, "guest_off_its_site_Å": 0.09, "largest_move_of_a_host_atom_Å": 0.14, "the_cell's_moment_μB": 3, "moment_on_the_guest_μB": 2.68, "highest_filled_orbital": {"eV": 1.15, "percent_on_the_guest": 65}, "lowest_empty_orbital": {"eV": 3.04, "percent_on_the_guest": 1}}}}, "DD-RSH-CAM": {"moments_and_shares": "Hirshfeld's and Voronoi's, in our DFT code", "nearest_atoms_of_the_replaced_atom_Å": {"S": [2.54, 2.54, 2.55, 2.55]}, "by_charge": {"+1": {"nearest_atoms_Å": {"S": [2.37, 2.37, 2.37, 2.37]}, "guest_off_its_site_Å": 0.02, "largest_move_of_a_host_atom_Å": 0.19, "the_cell's_moment_μB": 2, "moment_on_the_guest_μB": 1.94, "highest_filled_orbital": {"eV": -0.19, "percent_on_the_guest": 0}, "lowest_empty_orbital": {"eV": 3.43, "percent_on_the_guest": 27}}, "0": {"nearest_atoms_Å": {"S": [2.49, 2.5, 2.5, 2.5]}, "guest_off_its_site_Å": 0.09, "largest_move_of_a_host_atom_Å": 0.11, "the_cell's_moment_μB": 3, "moment_on_the_guest_μB": 2.75, "highest_filled_orbital": {"eV": 0.43, "percent_on_the_guest": 50}, "lowest_empty_orbital": {"eV": 3.65, "percent_on_the_guest": 1}}}}}, "structure": {"host": {"relaxed_in": "r²SCAN", "relaxed_by": "our DFT code", "cell": {"a": 5.878}, "sites": [["Cd", "4a", 0, 0, 0], ["S", "4c", 0.25, 0.25, 0.25]], "starting_structure": "a measured one from the Crystallography Open Database"}, "defect_in_r²SCAN": {"supercell_vectors_Å": [[-8.816, 0.0, 8.816], [0.0, 8.816, 8.816], [-8.816, 8.816, 0.0]], "the_16_nearest_atoms_from_the_guest_by_charge_Å": {"+2": [["S", -1.32, 1.3, -1.28], ["S", 1.32, 1.31, 1.28], ["S", 1.35, -1.29, -1.3], ["S", -1.35, -1.29, 1.3], ["Cd", -0.04, -2.93, -2.96], ["Cd", 0.03, -2.93, 2.95], ["Cd", 2.96, -2.94, 0.04], ["Cd", -2.96, -2.94, -0.05], ["Cd", 2.95, -0.02, 2.96], ["Cd", -2.96, 0.07, 2.96], ["Cd", 2.96, 0.07, -2.97], ["Cd", -2.97, -0.02, -2.97], ["Cd", 2.96, 2.99, -0.05], ["Cd", -2.96, 2.99, 0.05], ["Cd", 0.05, 2.99, -2.97], ["Cd", -0.05, 2.99, 2.96]], "+1": [["S", 1.35, -1.32, -1.36], ["S", -1.36, -1.33, 1.35], ["S", 1.33, 1.38, 1.33], ["S", -1.34, 1.37, -1.33], ["Cd", 2.93, -2.9, 0.02], ["Cd", -2.94, -2.9, -0.02], ["Cd", -0.03, -2.9, -2.94], ["Cd", 0.02, -2.9, 2.94], ["Cd", 2.93, 0.03, 2.93], ["Cd", -2.94, 0.06, 2.93], ["Cd", -2.94, 0.02, -2.94], ["Cd", 2.93, 0.06, -2.95], ["Cd", 0.02, 2.97, -2.93], ["Cd", 2.93, 2.97, -0.03], ["Cd", -0.03, 2.97, 2.93], ["Cd", -2.94, 2.97, 0.02]], "0": [["S", 1.46, 1.27, 1.46], ["S", -1.45, 1.29, -1.45], ["S", 1.38, -1.47, -1.35], ["S", -1.35, -1.48, 1.37], ["Cd", 2.94, 2.82, 0.02], ["Cd", -2.93, 2.83, -0.01], ["Cd", 0.03, 2.82, 2.94], ["Cd", -0.01, 2.83, -2.94], ["Cd", -2.9, -0.11, 2.91], ["Cd", 2.92, -0.11, -2.9], ["Cd", 0.02, -3.0, -2.9], ["Cd", -2.9, -3.0, 0.01], ["Cd", -2.95, -0.1, -2.96], ["Cd", 2.92, -3.0, 0.0], ["Cd", 0.0, -3.01, 2.92], ["Cd", 2.97, -0.11, 2.97]]}}}, "notes": {"on all the methods": ["Charges from +3 to −1 were calculated, in a supercell of 54 atoms whose images lie 12.5 Å apart. There, at one mean-value k-point, away from Γ, VASP relaxed 42 defect structures with PBEsol, and then, with r²SCAN, the best at each charge that the defect held. A relaxation stops, often at its first step in the second functional, once it is predicted to gain under 4 meV more in the first or 8 meV in the second (16 after its first step), and that gain is counted. One that runs out of steps may have up to 50 meV left. The size correction (after Kumagai and Oba) uses a static permittivity of 9.1. Of the structures in PBEsol, 16 began from random distortions, at charges of +3, +2, +1 and 0. Where PBEsol left other forms near the best there, the lowest few were relaxed in r²SCAN too. That stage found no clearly lower state that is counted.", "Only the nearest neighbours are listed, so longer bonds may be left out.", "Every value leaves out spin–orbit coupling, which in r²SCAN narrows the host's gap by 0.02 eV (1%).", "The host was relaxed with its symmetry kept. On a coarser k-mesh that both codes took, VASP's gap with the supercell's PAW files differs from our DFT code's in HSE06 by −0.006 eV (−0.3%), and in DD-RSH-CAM by +0.008 eV (+0.3%).", "DD-RSH-CAM's share of exact exchange comes from the electronic permittivity in r²SCAN, and wasn't made self-consistent. Fitted to the screening in the random-phase approximation on r²SCAN's bands, its inverse range is 1.23 Å⁻¹.", "The search can still miss a lower structure. In 91 settled defects of a random sample, twelve further random starting structures at each charge that they held lowered the least energy at some Fermi level by over 0.1 eV in 11, in r²SCAN's first supercell. The median of those falls was 0.4 eV (17% of the gap), and the largest 1.9 eV. Counting unstable charges too, 27 of 424 states fell by over 0.1 eV. This record's values include no such further random structures.", "To scale any error here, 0.1 eV is 4.7% of this crystal's gap in HSE06. The tests and other runs of ours that the methods' notes cite mostly used earlier builds of the programs."], "on r²SCAN": ["Aligned by the mean electrostatic potential, HSE06's valence-band top lies 0.39 eV below r²SCAN's, and its conduction-band bottom 0.19 eV above r²SCAN's, whose gap is 1.53 eV with the supercell's settings. Unless it is said below, a deep level stays put while those edges move, so its depth changes by that edge's shift.", "With r²SCAN, VASP also relaxed the states that are stable or nearly so in a larger supercell, of 128 atoms whose images lie 16.6 Å apart, and corrected them likewise. That changed their energies by −0.04 eV at +3, −0.04 eV at +2, −0.03 eV at +1 and +0.02 eV at 0. The results include those changes, while the structures and the relaxation that follows a capture are the first cell's. Any other charge takes the change of the nearest one that was repeated. Counting from the valence-band top, the first cell alone gave (+2/+1) at 0.19 eV; (+1/0) at 1.87 eV.", "At a charge of +2, with one unpaired electron and 83% of the atoms' spin on one V, it has 4 S at 2.26 Å, where Cd had 4 S at 2.55 Å. At a charge of +1, with two unpaired electrons and 90% of the atoms' spin on one V, it has 4 S at 2.33 Å, where Cd had 4 S at 2.55 Å. At a charge of 0, with three unpaired electrons and 91% of the atoms' spin on one V, it has 4 S at 2.42 Å, where Cd had 4 S at 2.55 Å.", "At a charge of +2 the defect can capture an electron from the conduction-band bottom, which frees 1.92 eV. The atoms then move, by 1.9 amu^½ Å in mass-weighted distance, and give 0.40 eV to phonons, so the emission peaks at 1.52 eV. Of that relaxation, 0.09 eV is the correction for the cell's size, mostly for the ions' polarisation beyond it. The motion and its forces are only those within the cell. By the forces that set off that motion, the phonons' mean energy is 37 meV, and so the Huang–Rhys factor is 11. That makes the band 0.28 eV wide at half its height in the cold, and 0.36 eV at 300 K. The two states' parabolas cross 1.4 eV up, which is the classical barrier to capture without light. Any error in HSE06's gap passes into these energies. Stiff modes rule the phonons' mean energy, so the Huang–Rhys factor is a lower bound. This isn't the light of a transition within V's own d or f shells, which wasn't calculated. In our tests of an earlier version of this method in GaN, emission peaks were 0.15 to 0.9 eV too low, or 4 to 26% of its gap.", "Where V has a partly filled d or f shell, its levels are less sure, since r²SCAN misplaces such a shell. That near the valence-band top, and at so high a charge, (+2/+1) may not lie in the gap at all, given the error of the correction for the cell's size.", "With the Fermi level less than 0.71 eV above the valence-band top its energy is below zero, so it would form until it had pushed the Fermi level back.", "At a charge of +3, where it isn't stable, the last carriers may be the band's own, which only so small a cell holds near the defect. The level (+2/+1) lies inside r²SCAN's own valence band, and would leave the gap if it moved with that edge to HSE06's.", "The chemical potentials rest on energies at 0 K in r²SCAN, by our DFT code, of the elements, the host and any competing phases, each relaxed within its symmetry and searched for lower magnetic states in small cells. Those phases were picked from lists of known and predicted crystals by earlier calculations and learned potentials' estimates, so one may have been missed. Unmeasured cells that seem to be only the host with a little of the guest weren't counted.", "The formation energy depends only on the difference between the two chemical potentials, and other pairs may give the same."], "on HSE06": ["Our DFT code then relaxed the perfect cell and four of the defect's structures in HSE06, on the same lattice. The perfect cell's atoms hardly moved. The valence-band top is the perfect cell's highest level, moved by HSE06's step from its k-point to the true top, and the gap of 2.1 eV is HSE06's by our DFT code.", "At each structure's end our DFT code searched for a lower electronic state, with the net spin free. The atoms were held in that search, so it can miss a state that is lower only once they have moved. For the states that count it found none more than 0.03 eV lower.", "With r²SCAN, VASP also relaxed the states that are stable or nearly so in a larger supercell, of 128 atoms whose images lie 16.6 Å apart, and corrected them likewise. That changed their energies by −0.04 eV at +3, −0.04 eV at +2, −0.03 eV at +1 and +0.02 eV at 0. HSE06 wasn't run in that cell, and its energies at those charges are given the same changes. Any other charge takes the change of the nearest one that was repeated.", "As the Fermi level rises through the gap, the defect's charge goes from +1 to 0. (+1/0) lies 1.77 eV above the valence-band top and 0.33 eV below the conduction-band bottom. No negative state was found to be stable in the gap.", "Counting from the valence-band top, the study from r²SCAN's energies, in the same gap, has (+2/+1) at 0.19 eV; (+1/0) at 1.93 eV.", "At a charge of +1, with two unpaired electrons and 95% of the atoms' spin on one V, it has 4 S at 2.36 Å, where Cd had 4 S at 2.55 Å. At a charge of 0, with three unpaired electrons and 89% of the atoms' spin on one V, it has 4 S at 2.46 Å, where Cd had 4 S at 2.55 Å.", "The defect's own relaxation in HSE06 gained 0.03 eV at +3, 0.01 eV at +2, 0.01 eV at +1 and 0.03 eV at 0.", "At a charge of 0 the defect can capture a hole from the valence-band top, which frees 1.77 eV. The atoms then move, by 2.7 amu^½ Å in mass-weighted distance, and give 0.54 eV to phonons, so the emission peaks at 1.24 eV. Of that relaxation, 0.14 eV is the correction for the cell's size, mostly for the ions' polarisation beyond it. The motion and its forces are only those within the cell. By the forces that set off that motion, the phonons' mean energy is 33 meV, and so the Huang–Rhys factor is 16. That makes the band 0.31 eV wide at half its height in the cold, and 0.42 eV at 300 K. The two states' parabolas cross 0.71 eV up, which is the classical barrier to capture without light. Any error in HSE06's gap passes into these energies. Stiff modes rule the phonons' mean energy, so the Huang–Rhys factor is a lower bound. This isn't the light of a transition within V's own d or f shells, which wasn't calculated. This hybrid's light, as it's calculated here, wasn't checked against measurement.", "Where V has a partly filled d or f shell, its levels are less sure, since its starting structures and spins come from semilocal functionals, and a hybrid too can misplace such a shell."], "on DD-RSH-CAM": ["Our DFT code then relaxed the perfect cell and four of the defect's structures in DD-RSH-CAM, on the same lattice. The perfect cell's atoms hardly moved. The valence-band top is the perfect cell's highest level, moved by DD-RSH-CAM's step from its k-point to the true top, and the gap of 2.7 eV is DD-RSH-CAM's by our DFT code. DD-RSH-CAM's share of exact exchange falls from 100% at short range to 18% at long range, which is the inverse of the crystal's electronic permittivity, and is half way between at 0.4 Å.", "At each structure's end our DFT code searched for a lower electronic state, with the net spin free. The atoms were held in that search, so it can miss a state that is lower only once they have moved. For the states that count it found none more than 0.03 eV lower.", "With r²SCAN, VASP also relaxed the states that are stable or nearly so in a larger supercell, of 128 atoms whose images lie 16.6 Å apart, and corrected them likewise. That changed their energies by −0.04 eV at +3, −0.04 eV at +2, −0.03 eV at +1 and +0.02 eV at 0. DD-RSH-CAM wasn't run in that cell, and its energies at those charges are given the same changes. Any other charge takes the change of the nearest one that was repeated.", "As the Fermi level rises through the gap, the defect's charge goes from +1 to 0. (+1/0) lies 1.91 eV above the valence-band top and 0.77 eV below the conduction-band bottom. No negative state was found to be stable in the gap.", "Counting from the valence-band top, the study from r²SCAN's energies, in HSE06's gap of 2.1 eV, has (+2/+1) at 0.19 eV; (+1/0) at 1.93 eV. That puts (+2/+1) 1.92 eV and (+1/0) 0.18 eV below HSE06's conduction-band bottom.", "At a charge of +1, with two unpaired electrons and 96% of the atoms' spin on one V, it has 4 S at 2.37 Å, where Cd had 4 S at 2.55 Å. At a charge of 0, with three unpaired electrons and 92% of the atoms' spin on one V, it has 4 S at 2.49 Å, where Cd had 4 S at 2.55 Å.", "The defect's own relaxation in DD-RSH-CAM gained 0.07 eV at +3, 0.02 eV at +2, 0.02 eV at +1 and 0.06 eV at 0.", "At a charge of 0 the defect can capture a hole from the valence-band top, which frees 1.91 eV. The atoms then move, by 2.7 amu^½ Å in mass-weighted distance, and give 0.68 eV to phonons, so the emission peaks at 1.23 eV. Of that relaxation, 0.15 eV is the correction for the cell's size, mostly for the ions' polarisation beyond it. The motion and its forces are only those within the cell. By the forces that set off that motion, the phonons' mean energy is 34 meV, and so the Huang–Rhys factor is 20. That makes the band 0.36 eV wide at half its height in the cold, and 0.47 eV at 300 K. The two states' parabolas cross 0.56 eV up, which is the classical barrier to capture without light. Any error in DD-RSH-CAM's gap passes into these energies. Stiff modes rule the phonons' mean energy, so the Huang–Rhys factor is a lower bound. This isn't the light of a transition within V's own d or f shells, which wasn't calculated. This hybrid's light, as it's calculated here, wasn't checked against measurement.", "Where V has a partly filled d or f shell, its levels are less sure, since its starting structures and spins come from semilocal functionals, and a hybrid too can misplace such a shell."]}, "run_times": ["HSE06 single point, with a search for lower states, in our DFT code, 2 runs (54 atoms): 304 to 327 s each on 8 vCPUs (AMD EPYC, Intel Xeon).", "HSE06 relaxation, with a search for lower states, in our DFT code, 5 runs (54 atoms): 259 to 1,255 s each on 8 vCPUs (AMD EPYC, Intel Xeon).", "HSE06 band edges of the host in our DFT code (2 atoms): 31 s on 16 vCPUs (Intel Xeon).", "DD-RSH-CAM single point, with a search for lower states, in our DFT code, 2 runs (54 atoms): 576 to 835 s each on 8 vCPUs (Intel Xeon).", "DD-RSH-CAM relaxation, with a search for lower states, in our DFT code, 5 runs (54 atoms): 289 to 1,827 s each on 8 vCPUs (AMD EPYC, Intel Xeon).", "DD-RSH-CAM band edges of the host in our DFT code (2 atoms): 38 s on 16 vCPUs (Intel Xeon).", "HSE06 single point of a reference in our DFT code, 2 runs (1 to 2 atoms): 14 to 22 s each on 8 vCPUs (AMD EPYC).", "r²SCAN single point, with a search for lower states, in our DFT code, 4 runs (54 atoms): 43 to 255 s each on 8 vCPUs (AMD EPYC).", "r²SCAN single point of a reference in our DFT code, 2 runs (1 to 2 atoms): 3 to 5 s each on 8 vCPUs (AMD EPYC)."]}